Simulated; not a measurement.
{"title": "Selective deposition: binding and first reactions of BuNH₂ [butylamine] on bare W(110)", "notation": "A star marks what is bound to the surface.", "series": [{"series": "Selective deposition: BuNH₂ [butylamine] on each surface", "what_changes": "the surface"}, {"series": "Selective deposition: each inhibitor on bare W(110)", "what_changes": "the inhibitor"}], "method": {"slab": "The slab was cut from the bulk crystal, with 4 atomic layers. The lowest 2 are held at the bulk's places. For this record DFT relaxed all but the 32 held atoms of the slab's 64 (W₆₄), in a periodic cell of 10.95 by 10.95 Å at 109° (1.13 nm²) that is 27.5 Å high.", "dft": "Plane-wave PAW DFT, with a cutoff of 510 eV (around which the plane waves fade out), a 3×3 mesh of k-points centred on Γ, Gaussian smearing of 0.2 eV and a dipole correction. Each gas is one molecule in a box, at the same cutoff. Structures were converged on r²SCAN+rVV10's own forces, to 0.03 eV/Å unless a doubt says otherwise, by our optimiser, in which a learned potential only chooses the next point. Each energy is then a single point with a search for lower electronic states, magnetic ones included. The values in optB88-vdW, rev-vdW-DF2 and RPBE are such single points on r²SCAN+rVV10's structures, and not those methods' own minima or saddles. RPBE has no dispersion term, so can put a state that dispersion binds, as it does a large adsorbed molecule, far too high.", "search_for_poses": "Poses of the whole molecule were proposed by the learned potential PET-MAD-S 1.6.0 and another learned potential, from 240 starts and by brief heating. DFT relaxed 6 of the lowest. The bound state is the lowest that stayed whole, of those and of the reactions' own starts, and a lower one may exist.", "search_for_reactions": "The sorts of reaction were chosen by rule, from the molecule's groups and the face's sites. Each was searched with the potential PET-MAD (PET-MAD-S 1.6, learned from r²SCAN without spin), with D3(BJ) added, from many docked starts at a few sites of each kind and from the lowest poses, by climbing from half-made bonds and by driving them. DFT followed the likeliest paths of the likeliest sorts, going by their tops and by how firmly their products are held. A product is its own path's, and a lower one may lie at another site. A saddle has a negative curvature in DFT, and was followed down on both sides. No barrier was searched for between the gas, the bound state and a path's own start. A lower path, or another reaction altogether, may exist.", "warnings": "The optimiser's points go through the program's interface for dynamics, which can warn of a trajectory's energy whenever the search jumps to an unrelated structure. A real change of electronic state at a given structure shows against its single point, and is then listed as a doubt.", "states": "All of these are r²SCAN+rVV10's, unless a key names another method. An atom's number is its place in the cell, and a bonded neighbour is any atom within about 1.3 times the sum of the covalent radii, which at a saddle can be a mere contact. Energies count from the surface before the step, with any arriving gas far away. An imaginary wavenumber is from DFT's curvature along a direction that the optimiser's model gave, so its size is a lower limit. Where a molecule has no bound empty level, its LUMO is a state of its box. A d band's centre is taken from 10 eV below the Fermi level to 5 eV above. The dipole is the whole cell's, and is positive where its positive end is on top. Lists of vibrations hold the other atoms still, and so can give a smaller imaginary one. Positions are those of the molecule and the atoms that hold it, with the vacuum along +z."}, "known_errors": ["This method's transition states missed our check against measurements: r²SCAN+rVV10 put 18 of 19, mostly of small molecules on silicon and metals, lower against the gas than experiments do, and was off by 0.38 eV on average (76% of their mean size, or 3.7 decades in a rate at 250 °C), and rev-vdW-DF2 by 0.30 eV (59%). A second check judged r²SCAN+rVV10's mean errors by pass marks that we fixed beforehand. Its measurements are mostly of small molecules, and its desorptions mostly of weakly bound ones, near 200 K. The 55 free-energy barriers to desorption from metals were 22% off, mostly too high, which passes, but is no better than guessing one value for all (rev-vdW-DF2 was 30% off, mostly too low, and misses). Without Au and Ag r²SCAN+rVV10's error is 32%, which would miss. The 31 on bare oxides and graphite were 18% off, which passes (rev-vdW-DF2 was 29% off, and misses). The 20 prefactors of desorption were 1.5 decades off, mostly too high, which only just passes, but is no better than guessing one value for all. The 16 free-energy barriers to a first reaction on metals were 26% off, mostly too low, which misses (rev-vdW-DF2 was 26% off, mostly too low, and misses). The 14 free-energy barriers to a layer's decomposition on metals were 51% off, mostly too high, which misses, and is no better than guessing one value for all (rev-vdW-DF2 was 50% off, and misses). The worst was four times too high, in a perfect layer that left its fragments no free site, and 3 more layers gave no value. The 10 chances that a precursor reacts at a collision were 4.2 decades off, too high in 8, which misses, and is no better than guessing one value for all (rev-vdW-DF2 was 4.0 decades off, too high in 8, and misses). About half of those references are our estimates from the dose that saturates a face, whereas the calculation is for its best site. The 12 chances that H₂ or CH₄ reacts at a collision with a metal were 1.6 decades off, too high in 12, which passes (rev-vdW-DF2 was 1.0 decades off, too high in 10, and passes). The 43 full layers' densities were 27% off, which misses. On metals the outcome was right for 42 of 43 molecules that react on heating, and 18 of 27 that leave whole, which misses. Another 5 of its slowest cases hadn't ended. No rate was checked for a precursor of Mo, Ru or Hf, on a native oxide, or for any precursor on a layer.", "In r²SCAN+rVV10, 39 bound states moved by 0.02 eV on average (1% of the binding), and by 0.2 eV at most. The tops of 34 fastest reactions moved by 0.11 eV (11% of the barrier): four were lower by 0.1 to 0.5 eV, and three were higher, the worst by 0.8 and 1.2 eV. Once a slower reaction's top fell by 0.5 eV, which made it the fastest. Both searches share their potentials and their rules for sites, so they can miss the same path.", "Outside the rates, energies are electronic ones, extrapolated to no smearing, with no zero-point, thermal or entropy terms and no spin–orbit coupling. They hold for this slab and coverage, and the slab's size wasn't varied for this case.", "The face is one ideal slab, without steps, defects or impurities other than any that its description names, and it carries one such molecule in each cell.", "These are calculated steps on ideal slabs, and no forecast of whether or where a film grows, even where the methods agree. A rule that we built on such steps called 22 of 50 published cases of selective deposition rightly (44%), where always saying “no selectivity” gets 25."], "binding": {"value": {"quantity": "adsorption energy, which is negative where it binds. With its sign turned it's the barrier to desorption, if none lies in the way of adsorption", "eV": {"r²SCAN+rVV10": -1.8, "optB88-vdW": -1.64, "rev-vdW-DF2": -1.6, "RPBE": -0.47}, "agreement": "The slab's 3 methods with dispersion agree on the sign, and span 0.20 eV, or 11% of r²SCAN+rVV10's value. RPBE, without dispersion, has the same sign as r²SCAN+rVV10."}, "relaxed_poses_above_the_lowest_in_r²SCAN+rVV10_eV": "0.00, 0.01, 0.01, 0.08, 0.12, 0.16. These are the relaxations' own energies, before any search for a lower magnetic state.", "held_by": "1 bond between its N and the face's W", "shortest_distances_Å": {"its N to the face's W": 2.28}, "states": {"the surface alone": {"bonded_neighbours_Å": {"W49": "10 W at 2.68 to 3.16", "W53": "10 W at 2.68 to 3.16"}, "bader_charges_e": {"W49": -0.06, "W53": -0.06}, "work_function_eV": 4.99, "d_band_centres_from_the_fermi_level_eV": {"W49": -0.2, "W53": -0.2}, "dipole_e_Å": 0.06}, "the free molecule": {"bonded_neighbours_Å": {"N69": "H79 1.01, H80 1.01, C68 1.46", "H76": "C67 1.10"}, "bader_charges_e": {"N69": -1.04, "H76": -0.04}, "homo_lumo_gap_eV": {"r²SCAN+rVV10": 5.47}}, "the bound molecule": {"bonded_neighbours_Å": {"W49": "N69 2.28, 10 W at 2.75 to 3.19", "W53": "10 W at 2.67 to 3.19", "N69": "H79 1.02, H80 1.02, C68 1.49, W49 2.28", "H76": "C67 1.11"}, "bader_charges_e": {"W49": 0.25, "W53": -0.02, "N69": -1.12, "H76": -0.07, "sum over the atoms from the gas": 0.01}, "work_function_eV": 3.84, "dipole_e_Å": 0.77}}, "vibrations": {"method": "r²SCAN+rVV10, harmonic, with imaginary wavenumbers written as negative", "moving_atoms": "C4H11N", "zero_point_energy_less_the_reactants_eV": 0.03, "wavenumbers_per_cm": [3487, 3418, 3101, 3062, 3038, 3032, 3001, 2990, 2986, 2912, 2784, 1599, 1486, 1479, 1476, 1464, 1423, 1406, 1393, 1376, 1327, 1308, 1299, 1227, 1194, 1173, 1094, 1081, 1049, 1021, 944, 925, 845, 809, 708, 574, 471, 359, 337, 285, 246, 197, 165, 129, 86, 74, 47, 30]}, "positions_Å": "W49 3.65 5.16 12.77; W53 6.40 5.17 12.64; C65 7.27 7.30 16.51; C66 5.88 6.71 16.30; C67 5.93 5.23 15.94; C68 4.60 4.52 15.93; N69 3.60 5.18 15.05; H70 7.77 6.82 17.35; H71 7.89 7.15 15.62; H72 7.22 8.37 16.70; H73 5.27 6.85 17.20; H74 5.38 7.27 15.50; H75 6.59 4.70 16.64; H76 6.45 5.11 14.97; H77 4.72 3.49 15.57; H78 4.20 4.48 16.95; H79 2.69 4.75 15.23; H80 3.51 6.15 15.32"}, "reactions": [{"sort": "scission of one of its C–H bonds", "equation": "BuNH₂ → C₄H₁₀N* + H*, by C–H scission", "reacting_bonds": {"where_the_path's_search_began": "at a C bonded to two C and two H, over one W atom", "bonds_to_break": ["C67–H76"], "pairs_that_the_search_drew_together": ["H76–W50", "C67–W50"]}, "outcome": "One saddle was found on the path. The product has a lower form, which a learned potential found and DFT relaxed, and the way to it wasn't calculated. The reaction energy is that form's.", "values": [{"quantity": "barrier, from the bound molecule to the highest saddle", "eV": {"r²SCAN+rVV10": 0.55, "optB88-vdW": 0.69, "rev-vdW-DF2": 0.58, "RPBE": 0.87}, "agreement": "The slab's 3 methods with dispersion span 0.14 eV, or 25% of r²SCAN+rVV10's value."}, {"quantity": "energy of the highest saddle, from the reactants apart", "eV": {"r²SCAN+rVV10": -1.25, "optB88-vdW": -0.96, "rev-vdW-DF2": -1.02, "RPBE": 0.4}, "agreement": "The slab's 3 methods with dispersion agree on the sign, and span 0.29 eV, or 23% of r²SCAN+rVV10's value. RPBE, without dispersion, has the opposite sign to r²SCAN+rVV10."}, {"quantity": "reaction energy with all the products on the surface, from the reactants apart", "eV": {"r²SCAN+rVV10": -2.43, "optB88-vdW": -1.98, "rev-vdW-DF2": -2.06, "RPBE": -0.6}, "agreement": "The slab's 3 methods with dispersion agree on the sign, and span 0.45 eV, or 19% of r²SCAN+rVV10's value. RPBE, without dispersion, has the same sign as r²SCAN+rVV10."}], "states": [{"state": "the path's start", "is": "a minimum", "energy_eV": -1.78, "lengths_Å": {"C67–H76": 1.11, "H76–W50": 2.32, "C67–W50": 3.36}, "bonded_neighbours_Å": {"W50": "10 W at 2.67 to 3.19", "C67": "H75 1.10, H76 1.11, C68 1.51, C66 1.52", "H76": "C67 1.11"}, "bader_charges_e": {"W50": -0.03, "C67": 0.06, "H76": -0.07, "sum over the atoms from the gas": 0.01}, "work_function_eV": 3.85, "dipole_e_Å": 0.77, "other_bonds_since_the_reactants": "W49–N69 formed"}, {"state": "the saddle", "is": "a saddle", "energy_eV": -1.25, "lengths_Å": {"C67–H76": 1.48, "H76–W50": 1.81, "C67–W50": 2.47}, "imaginary_wavenumber_per_cm": 1045, "bonded_neighbours_Å": {"W50": "H76 1.81, C67 2.47, 10 W at 2.74 to 3.19", "C67": "H75 1.10, C68 1.51, C66 1.53, W50 2.47", "H76": "W50 1.81"}, "bader_charges_e": {"W50": 0.25, "C67": -0.2, "H76": -0.17, "sum over the atoms from the gas": -0.35}, "work_function_eV": 3.75, "dipole_e_Å": 0.83, "other_bonds_since_the_reactants": "W49–N69 formed"}, {"state": "the path's end", "is": "a minimum", "energy_eV": -2.07, "lengths_Å": {"C67–H76": 2.46, "H76–W50": 2.04, "C67–W50": 2.27}, "bonded_neighbours_Å": {"W50": "H76 2.04, C67 2.27, 10 W at 2.74 to 3.23", "C67": "H75 1.10, C68 1.52, C66 1.54, W50 2.27", "H76": "W62 1.88, W61 1.98, W50 2.04"}, "bader_charges_e": {"W50": 0.43, "C67": -0.29, "H76": -0.48, "sum over the atoms from the gas": -0.88}, "work_function_eV": 3.9, "dipole_e_Å": 0.73, "other_bonds_since_the_reactants": "W49–N69, W51–H71, W61–H76 and W62–H76 formed"}, {"state": "the settled product", "bonded_neighbours_Å": {"W50": "H76 2.06, C67 2.31, 10 W at 2.68 to 3.24", "C67": "H75 1.16, C68 1.54, C66 1.54, W50 2.31, W54 2.46", "H76": "W62 1.91, W61 2.05, W50 2.06"}, "bader_charges_e": {"W50": 0.37, "C67": -0.36, "H76": -0.51}, "work_function_eV": 3.81, "dipole_e_Å": 0.79}], "vibrations_at_its_top": {"method": "r²SCAN+rVV10, harmonic, with imaginary wavenumbers written as negative", "moving_atoms": "C4H11NW", "zero_point_energy_less_the_reactants_eV": -0.14, "wavenumbers_per_cm": [3499, 3422, 3100, 3046, 3001, 2982, 2973, 2958, 2915, 2799, 1805, 1608, 1477, 1472, 1466, 1434, 1394, 1361, 1344, 1313, 1284, 1276, 1203, 1130, 1095, 1062, 1052, 1050, 970, 950, 912, 861, 760, 656, 581, 451, 414, 375, 360, 308, 284, 210, 164, 141, 134, 126, 111, 103, 84, 61, -1053]}, "positions_Å": {"the saddle": "W49 3.66 5.14 12.76; W50 2.73 7.73 12.74; C65 1.95 9.91 15.86; C66 1.74 8.43 16.10; C67 2.57 7.53 15.19; C68 2.50 6.09 15.64; N69 3.56 5.27 15.01; H70 3.00 10.19 15.82; H71 1.47 10.24 14.91; H72 1.45 10.52 16.62; H73 2.00 8.21 17.14; H74 0.67 8.18 15.98; H75 3.61 7.88 15.21; H76 1.57 7.52 14.11; H77 2.57 6.02 16.73; H78 1.53 5.65 15.35; H79 4.47 5.60 15.31; H80 3.48 4.30 15.33", "the settled product": "W49 3.68 5.12 12.73; W50 2.79 7.79 12.73; W54 5.47 7.71 12.69; W61 0.91 5.15 12.64; W62 0.01 7.75 12.66; C65 4.93 9.26 16.64; C66 3.94 9.13 15.48; C67 4.03 7.81 14.69; C68 3.54 6.66 15.58; N69 3.75 5.33 14.98; H70 5.95 9.14 16.27; H71 4.85 10.25 17.10; H72 4.75 8.52 17.42; H73 2.90 9.27 15.82; H74 4.10 10.01 14.82; H75 5.17 7.62 14.67; H76 1.27 6.83 13.75; H77 4.02 6.69 16.56; H78 2.46 6.79 15.74; H79 4.68 4.98 15.22; H80 3.09 4.66 15.36"}}, {"sort": "scission of its N–H bond", "equation": "BuNH₂ → C₄H₁₀N* + H*, by N–H scission", "reacting_bonds": {"where_the_path's_search_began": "over one W atom", "bonds_to_break": ["N69–H79"], "pairs_that_the_search_drew_together": ["H79–W52", "N69–W52"]}, "outcome": "One saddle was found on the path.", "values": [{"quantity": "barrier, from the bound molecule to the highest saddle", "eV": {"r²SCAN+rVV10": 0.95, "optB88-vdW": 0.95, "rev-vdW-DF2": 0.9, "RPBE": 0.99}, "agreement": "The slab's 3 methods with dispersion span 0.05 eV, or 5% of r²SCAN+rVV10's value."}, {"quantity": "energy of the highest saddle, from the reactants apart", "eV": {"r²SCAN+rVV10": -0.85, "optB88-vdW": -0.69, "rev-vdW-DF2": -0.7, "RPBE": 0.53}, "agreement": "The slab's 3 methods with dispersion agree on the sign, and span 0.16 eV, or 19% of r²SCAN+rVV10's value. RPBE, without dispersion, has the opposite sign to r²SCAN+rVV10."}, {"quantity": "reaction energy with all the products on the surface, from the reactants apart", "eV": {"r²SCAN+rVV10": -2.66, "optB88-vdW": -2.35, "rev-vdW-DF2": -2.35, "RPBE": -1.03}, "agreement": "The slab's 3 methods with dispersion agree on the sign, and span 0.31 eV, or 12% of r²SCAN+rVV10's value. RPBE, without dispersion, has the same sign as r²SCAN+rVV10."}], "states": [{"state": "the saddle", "is": "a saddle", "energy_eV": -0.85, "lengths_Å": {"N69–H79": 1.44, "H79–W52": 1.94, "N69–W52": 2.09}, "imaginary_wavenumber_per_cm": 1349, "bonded_neighbours_Å": {"W52": "H79 1.94, N69 2.09, 10 W at 2.75 to 3.20", "N69": "H80 1.01, C68 1.46, W52 2.09", "H79": "W52 1.94"}, "bader_charges_e": {"W52": 0.4, "N69": -1.13, "H79": -0.04, "sum over the atoms from the gas": -0.41}, "work_function_eV": 4.05, "dipole_e_Å": 0.64}, {"state": "the path's end", "is": "a minimum", "energy_eV": -2.66, "lengths_Å": {"N69–H79": 3.04, "H79–W52": 2.05, "N69–W52": 2.18}, "bonded_neighbours_Å": {"W52": "H79 2.05, N69 2.18, 10 W at 2.70 to 3.19", "N69": "H80 1.02, C68 1.49, W52 2.18, W51 2.19", "H79": "W49 1.91, W52 2.05, W53 2.05"}, "bader_charges_e": {"W52": 0.42, "N69": -1.24, "H79": -0.49, "sum over the atoms from the gas": -1.06}, "work_function_eV": 4.14, "dipole_e_Å": 0.59, "other_bonds_since_the_reactants": "W49–H79, W51–N69 and W53–H79 formed"}]}], "rates": {"about": "Rates are by transition-state theory, from each named method's energies on r²SCAN+rVV10's structures, with a value for each temperature. The spread is the range of the methods' logarithms. rev-vdW-DF2 and optB88-vdW are close kin, so their agreement shows little. Gases are ideal, with their translation, rigid rotation, symmetry number and spin. Calculated vibrations are r²SCAN+rVV10's harmonic ones, of the whole molecule and of the surface's light atoms that it engages. A small imaginary one counts as real, and any under 50 cm⁻¹ is raised to that. Estimated vibrations come from a rule of ours, which turns a gas's rigid motions into soft vibrations and is fitted to calculated ones, so their prefactors are only typical ones. On 919 calculated states, most of them outside that fit, it misses the free energy's thermal part by 12% on average (about 13-fold in a rate at 280 °C), and by far more with bulky ligands, so it's shifted to match a like calculated state where there is one. Every site is taken to cover 0.2 nm², to match the calculated one, to ignore its neighbours and to trap each molecule that strikes it while it's empty. Desorption follows from that by detailed balance. “At once” marks a constant over kT/h, about 10¹³ s⁻¹, where this theory fails and no spread is given. A reaction's rate is how fast an unreacted site is converted for good, if that were its only reaction. A product can fall back until its by-product leaves, or until a further step uses it up, which is assumed to take a second. Only the time that a site spends unreacted is counted, so a rate can exceed that step's. An H atom that splits off an arriving molecule on a metal is assumed not to return. The rate includes the wait for a molecule, so it can't exceed the collisions, and methods that all reach that limit may still differ on the barrier. Tunnelling, other conformers and a weakly bound molecule's free gliding are left out, so the spread isn't the whole error. These are single steps on an ideal face, and not rates of growth.", "celsius": [150, 250, 350, 450], "gas_pressure_Pa": 10, "log10_collisions_with_a_site_per_second": [4.5, 4.4, 4.4, 4.4], "the_whole_molecule": {"vibrations": "calculated", "entropy_of_adsorption_J_per_mol_K_at_250_C_and_1_bar": -188, "desorption": {"log10_prefactor_per_second_at_250_C": 18.1, "arrhenius_activation_energy_eV_at_250_C": {"r²SCAN+rVV10": 1.71, "rev-vdW-DF2": 1.51, "optB88-vdW": 1.56}, "log10_rate_constant_per_second": {"r²SCAN+rVV10": [-2.4, 1.5, 4.2, 6.1], "rev-vdW-DF2": [0.0, 3.5, 5.8, 7.5], "optB88-vdW": [-0.6, 3.0, 5.4, 7.1], "spread": [2.4, 2.0, 1.6, 1.4]}}, "log10_share_of_sites_taken_if_it_did_not_react": {"r²SCAN+rVV10": [0.0, 0.0, -0.2, -1.7], "rev-vdW-DF2": [0.0, 0.0, -1.4, -3.1], "optB88-vdW": [0.0, 0.0, -1.1, -2.8], "spread": [0.0, 0.0, 1.2, 1.4]}}, "reactions": [{"equation": "BuNH₂ → C₄H₁₀N* + H*, by C–H scission", "note": "By r²SCAN+rVV10 at 450 °C its H could return within a second, so its rate holds only if that H is carried off.", "vibrations": "calculated", "over_its_transition_state_from_the_bound_molecule": {"log10_prefactor_per_second_at_250_C": 12.3, "arrhenius_activation_energy_eV_at_250_C": {"r²SCAN+rVV10": 0.4, "rev-vdW-DF2": 0.43, "optB88-vdW": 0.54}, "log10_rate_constant_per_second": {"r²SCAN+rVV10": [7.6, 8.5, 9.1, 9.6], "rev-vdW-DF2": [7.2, 8.2, 8.8, 9.3], "optB88-vdW": [5.9, 7.1, 8.0, 8.6], "spread": [1.7, 1.4, 1.1, 1.0]}}, "log10_reverse_rate_constant_per_second": {"r²SCAN+rVV10": [-1.2, 1.6, 3.4, 4.8], "rev-vdW-DF2": [0.4, 2.9, 4.5, 5.7], "optB88-vdW": [0.7, 3.1, 4.7, 5.9], "spread": [1.9, 1.5, 1.3, 1.1]}, "log10_chance_that_a_colliding_molecule_reacts_before_it_leaves": {"r²SCAN+rVV10": [0.0, 0.0, 0.0, 0.0], "rev-vdW-DF2": [0.0, 0.0, 0.0, 0.0], "optB88-vdW": [0.0, 0.0, 0.0, 0.0], "spread": [0.0, 0.0, 0.0, 0.0]}, "log10_rate_per_site_per_second_if_it_were_the_only_reaction": {"r²SCAN+rVV10": [4.5, 4.4, 4.4, 4.4], "rev-vdW-DF2": [4.5, 4.4, 4.4, 4.4], "optB88-vdW": [4.5, 4.4, 4.4, 4.3], "spread": [0.0, 0.0, 0.0, 0.1]}}, {"equation": "BuNH₂ → C₄H₁₀N* + H*, by N–H scission", "vibrations": "calculated and estimated", "over_its_transition_state_from_the_bound_molecule": {"log10_prefactor_per_second_at_250_C": 12.3, "log10_rate_constant_per_second": {"r²SCAN+rVV10": [2.8, 4.6, 5.9, 6.8], "rev-vdW-DF2": [3.3, 5.1, 6.2, 7.1], "optB88-vdW": [2.8, 4.6, 5.8, 6.7], "spread": [0.5, 0.5, 0.4, 0.4]}}, "log10_rate_per_site_per_second_if_it_were_the_only_reaction": {"r²SCAN+rVV10": [2.8, 4.2, 4.4, 4.3], "rev-vdW-DF2": [3.3, 4.3, 4.3, 3.8], "optB88-vdW": [2.8, 4.2, 4.2, 3.8], "spread": [0.5, 0.1, 0.2, 0.5]}}]}, "run_times": ["placing of the adsorbate's starts, by geometry alone: 4 s on 4 vCPUs (Intel Xeon).", "relaxations with a learned potential, and not DFT, 2 runs (80 atoms): 1 to 26 s each on one shared H100.", "anneals by molecular dynamics, and relaxations with a learned potential, and not DFT, 3 runs (80 atoms): 39 to 76 s each on one shared H100.", "search for poses with the learned potential PET-MAD-S 1.6.0 and D3 (80 atoms): 552 s on 16 vCPUs (Intel Xeon).", "r²SCAN+rVV10 relaxation, with the learned potential PET-MAD choosing the steps, 9 runs (64 to 80 atoms): 89 to 554 s each on 16 vCPUs (AMD EPYC).", "r²SCAN+rVV10 single point, with a search for lower electronic states, 10 runs (64 to 80 atoms): 486 to 1,028 s each on 16 vCPUs (AMD EPYC, Intel Xeon).", "r²SCAN+rVV10 relaxation of a molecule in the DFT code, with the learned potential PET-MAD choosing the steps (16 atoms): 23 s on 8 vCPUs (AMD EPYC).", "r²SCAN+rVV10 single point of a molecule in the DFT code, with a search for lower electronic states (16 atoms): 20 s on 8 vCPUs (AMD EPYC).", "search for the step's paths with the learned potential PET-MAD and D3(BJ), 2 runs (80 atoms): 3,231 to 3,502 s each on 16 vCPUs (AMD EPYC).", "r²SCAN+rVV10 search for saddles and their ends in the DFT code, with the learned potential PET-MAD choosing the steps, 2 runs (80 atoms): 4,932 to 5,153 s each on 16 vCPUs (AMD EPYC).", "rev-vdW-DF2 single point, with a search for lower electronic states, 3 runs (64 to 80 atoms): 253 to 526 s each on 16 vCPUs (AMD EPYC).", "optB88-vdW single point, with a search for lower electronic states, 3 runs (64 to 80 atoms): 310 to 540 s each on 16 vCPUs (AMD EPYC, Intel Xeon).", "RPBE single point, with a search for lower electronic states, 3 runs (64 to 80 atoms): 242 to 501 s each on 16 vCPUs (AMD EPYC).", "rev-vdW-DF2 single point of a molecule in the DFT code, with a search for lower electronic states (16 atoms): 29 s on 8 vCPUs (AMD EPYC).", "optB88-vdW single point of a molecule in the DFT code, with a search for lower electronic states (16 atoms): 22 s on 8 vCPUs (AMD EPYC).", "RPBE single point of a molecule in the DFT code, with a search for lower electronic states (16 atoms): 23 s on 8 vCPUs (AMD EPYC).", "rev-vdW-DF2 single points on 3 structures in the DFT code, with a search for lower electronic states, 2 runs (80 atoms): 1,306 to 1,351 s each on 16 vCPUs (AMD EPYC).", "optB88-vdW single points on 3 structures in the DFT code, with a search for lower electronic states, 2 runs (80 atoms): 1,392 to 1,473 s each on 16 vCPUs (AMD EPYC).", "RPBE single points on 3 structures in the DFT code, with a search for lower electronic states, 2 runs (80 atoms): 1,369 to 1,391 s each on 16 vCPUs (AMD EPYC, Intel Xeon).", "r²SCAN+rVV10 force constants by finite differences in the DFT code, 7 runs (64 to 80 atoms): 409 to 3,906 s each on 16 vCPUs (AMD EPYC).", "r²SCAN+rVV10 force constants by finite differences in the DFT code (16 atoms): 709 s on 8 vCPUs (Intel Xeon)."]}